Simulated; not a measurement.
{"film": "amorphous In–Ga oxide (In:Ga = 1:1)", "defect": "one added Cl", "series": "Added Cl atoms in amorphous In–Ga oxide (In:Ga = 1:1), from site to site", "method": "Plane-wave PAW DFT in our DFT code, at the one k-point (¼, ¼, ¼) and at the film's own fixed lattice. r²SCAN found the structures, with the middle of a smooth cutoff at 330 eV in the searches and then at 540 eV. HSE06, DD-PBE0 and HISS are single points at those structures, at 510 eV. DD-PBE0 has 1/ε∞ = 0.275 of exact exchange, by the film's calculated ε∞, and HISS is a double range-separated hybrid. An even number of electrons was relaxed without spin, and then tested for a lower magnetic state in r²SCAN, but not in the hybrids. \"HSE06, relaxed\" is no single point, but has each structure converged again in HSE06. At each charge DFT relaxed starting structures about the site. Where a first round of those gave a form of the wanted sort, with an even number of electrons, a learned potential proposed more. The lowest form of that sort was taken, which needn't be the lowest in the cell. Where hops were searched, it then settled, step by step, into any lower minimum that it reaches with its charge kept, either over less than 0.2 eV or, if that minimum is no hop away, by a way no higher than its lowest hop. The film wasn't annealed about it. Only the ion Cl⁻ was searched, between the film's atoms or in the place of an O that it pushes out. The first starts lay within about 3.5 Å of the chosen O, and were followed wherever they relaxed to. A formation energy has the Fermi level at the same method's conduction edge, counts Cl from ½Cl₂ at rest, and has Kumagai and Oba's correction for a charge's images. The edges are from a 2×2×2 mesh through Γ. Electrons that spread over more than a quarter of the atoms are the band's, and give no value. Atoms' charges and spins, lengths and harmonic wavenumbers are r²SCAN's, the last with all but the defect's own atoms held. A free energy adds the ideal gases, those atoms' modes and an O₂'s spin states, less the chosen O's three modes for each O of the film that those atoms include or replace, and no other change in the film's vibrations or edges. To see whether the glass itself had relaxed, each of r²SCAN's forms was undone and relaxed, which can miss a gain. A form one hop away wasn't, and may include one. It's the end of a hop that was recorded, and others may end lower. In, Ga and Zn count as bonded to O, F or N within 2.65, 2.35 and 2.5 Å, and to Cl within 0.35 more. Two anions are bonded within 2.1 Å, or 2.3 with Cl. A metal's count of O leaves out an added O₂. Its bond to O is broken or made if it passes that length by 0.15 Å on both sides. Coordinates are in Å from the middle of the defect's anions, or from the O that has most of a lone hole, as are a form's distances to the chosen site and to other forms. The film's change leaves out any atom that is added or taken out, with its bonds.", "film's_making": "The film is modelled by 8 cubic, periodic and stoichiometric cells of 180 atoms, with no surface and no hydrogen of their own. A learned potential cooled each from a melt, at 10 K/ps from 1,900 to 700 K, at no pressure. r²SCAN relaxed the cells to zero pressure, though a cube keeps a shear stress of about 1 GPa, and aged them: it put a vacancy (neutral, and +2) or a proton at each O, or a hydride beside each metal atom, relaxed, undid that and relaxed again, and kept any form that was over 0.04 eV lower with no O–O or metal–metal bond. A wider search can still find lower ones. A sputtered or ALD film isn't made so, and its structure may differ.", "known_errors": "At 30 sites of ten such defects in three compositions, r²SCAN's search was repeated with up to twice the starts and other random shakes. Of their 55 forms, 51 kept their energy within 0.05 eV. The other four differed by 0.3 to 0.5 eV (20 to 35% of r²SCAN's mean gap), two each way, so a search can miss a lower form. In cells four times as large, relaxed again in r²SCAN at the lower cutoff and with no new search, 55 formation energies moved by 0.13 eV, and 39 levels by 0.12 (root mean squares; both about 9% of that gap). Those of charged added O, of two holes and of two trapped electrons moved by up to 0.5. At the same structures, 16 r²SCAN levels differed in VASP by 0.04 eV, and 47 formation energies by 0.08 (root mean squares; 3 and 6% of that gap).", "lab_check": "No energy or level of this defect in an amorphous film was compared with a measurement, so those and their trends with composition are unchecked. In crystals, the enthalpies of making ZnCl₂, GaCl₃ and InCl₃ from their metals' oxides and Cl₂, with O₂ given off, were compared with measured ones, at 298 K and with r²SCAN's harmonic modes. HSE06's were 0.06 eV off for each Cl (a root mean square; 25% of these small enthalpies), within our bar of 0.2 eV, r²SCAN's 28%, DD-PBE0's 24% and HISS's 9%. HSE06's changes between metals were off by 12% of the measured changes, within our bar of 50%. None has dispersion, which would lower these open crystals, so errors may cancel there. HSE06's gap of amorphous InGaZnO₄ is 21% under measured ones, and DD-PBE0's and HISS's are 8 to 9% over.", "cell": {"atoms": "In36 Ga36 O108", "side_Å": 13.31, "film's_density_g/cm³": 6.02}, "site": "cell 4, site 131, an O that was chosen at random, apart from its cell's others", "cell's_gap_eV": {"r²SCAN": 1.42, "HSE06": 2.5, "DD-PBE0": 3.45, "HISS": 3.5, "HSE06, relaxed": 2.54}, "calculated_static_permittivity_in_the_correction": 12.9, "charges": [{"charge": "−1", "starting_structures": "45", "it_is": "a chloride ion", "its_anions": [{"atom": "Cl", "its_metals_(and_how_many_O_each_has)": "In at 2.63 Å (5 O), In at 2.67 Å (5 O), Ga at 2.70 Å (5 O)", "Bader_charge_e": -0.7}], "from_the_chosen_site_Å": 2.82, "film's_change": {"furthest_move": "O by 1.05 Å", "move_over_0.5_Å": "1 O"}, "atoms_within_3.5_Å_xyz": "Cl 0.00 0.00 0.00; In -0.85 2.47 0.31; In -1.19 -2.34 -0.47; Ga 1.20 -1.61 1.80; O 1.39 0.01 -2.47; O -0.20 -0.67 2.87; Ga 1.92 1.56 -1.70; O -2.62 -1.31 0.68; O 2.24 -1.99 0.25; O 2.09 0.18 2.16; O -1.86 1.93 -1.43; O 0.88 2.82 -0.84; Ga 0.59 1.02 2.88; O -0.14 -2.91 1.35; In 1.98 -1.82 -1.81; O -2.61 1.50 1.26; In -2.29 -0.32 2.45; O 0.04 -2.67 -2.07; O 0.25 2.62 2.14; In -3.33 0.62 -0.72", "its_own_atoms'_wavenumbers_cm⁻¹": [238, 217, 186], "formation_energy_eV": {"r²SCAN": -0.9, "HSE06": -0.79, "DD-PBE0": -1.26, "HISS": -1.43, "HSE06, relaxed": -0.82}, "of_which_the_images'_correction_in_r²SCAN_eV": 0.13, "to_add_for_a_free_energy_eV": {"against": "1 bar of Cl₂", "100 °C": 0.35}}], "note_on_the_runs": "A run of rough relaxations has up to four, with the time of all and the steps of the longest.", "run_times": ["rough r²SCAN relaxations of a search, in our DFT code, 13 runs (180 to 181 atoms): 85 to 1,113 s each on 4 vCPUs (AMD EPYC, Intel Xeon).", "relaxations with a learned potential, and not DFT (181 atoms): 8 s on one shared H100.", "r²SCAN relaxation and single point, in our DFT code (181 atoms): 336 s on 8 vCPUs (AMD EPYC 9755).", "single points in HSE06, DD-PBE0, HISS, with the search for lower states, in our DFT code (181 atoms): 41 s on one H100.", "HSE06 relaxation and single point, in our DFT code (181 atoms): 22 s on one H100.", "r²SCAN force constants by finite differences, in our DFT code, 2 runs (180 to 181 atoms): 295 to 477 s each on 8 vCPUs (AMD EPYC, AMD EPYC 9755).", "the molecule Cl₂ in each method, with its modes, in our DFT code (2 atoms): 314 s on 8 vCPUs (Intel Xeon).", "rough r²SCAN relaxations of a search, in our DFT code (180 atoms): 12 s on one H200.", "r²SCAN relaxation and single point, in our DFT code (180 atoms): 20 s on one H200.", "single points in HSE06, DD-PBE0, HISS, with the search for lower states, in our DFT code (180 atoms): 39 s on one H200.", "HSE06 relaxation and single point, in our DFT code (180 atoms): 21 s on one H200.", "single points in r²SCAN, HSE06, DD-PBE0, HISS, with the search for lower states, in our DFT code (180 atoms): 140 s on one H200.", "single points in HSE06, with the search for lower states, in our DFT code (180 atoms): 45 s on one H200."]}